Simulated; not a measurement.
{"formula": "LiCuPtO4", "space_group": "Imma", "property": "magnetic ground state among collinear orders", "method": {"name": "r²SCAN+U (U = 3 eV on Cu)", "program": "dft", "known_error": "It can choose the wrong order, or give one to a crystal that really has none, and on three antiferromagnets of divalent Cu in our tests, r²SCAN with a U made the strongest coupling 1.3 to 1.9 times the measured one. Its competing phases and elements may have used any of our builds. Put on one zero, their energies agreed within 0.13 meV per atom in nine of ten, but about one magnetic run in fifty ended in another state."}, "notes": ["The moments are spins alone, and a site's is that within a sphere whose radius is about 0.4 of its atom's shortest bond.", "A label such as O2 counts that element's sites, in the structure's order.", "The values with spin–orbit coupling rest on a further run, with no atom moved and the spins started along c. All the others leave it out.", "The polarisation is averaged over about 0.1 eV."], "caution": "Some of these results are doubtful; see the notes after them.", "values": {"magnetic_order": "ferrimagnetic", "kind_of_order_is_decided_in_this_method": true, "net_moment_μB_per_formula_unit": 0.0, "site_moments_μB": {"Cu": 0.46, "Pt": -0.19, "O2": -0.12}, "spin_polarisation_at_fermi_level_percent": 100, "whole_band_gap_of_the_insulating_spin_eV": 1.5, "with_spin_orbit": {"sizes_of_spin_moments_μB": {"Cu": 0.48, "Pt": 0.18}, "net_spin_moment_μB_per_formula_unit": 0.07}, "without_it_on_the_same_k_points": {"sizes_of_spin_moments_μB": {"Cu": 0.46, "Pt": 0.19}, "net_spin_moment_μB_per_formula_unit": 0.0}, "list_of_orders": [{"order": "the ground state's order (spins opposed in none of the Cu–Cu pairs at 2.81 Å, all of the Cu–Pt pairs at 3.06 Å and none of the Cu–Cu pairs at 5.43 Å)", "energy_meV_per_magnetic_atom": 0}, {"order": "parallel spins (0.1 μB on Pt)", "energy_meV_per_magnetic_atom": 12.3}, {"order": "spins opposed in none of the Cu–Cu pairs at 2.81 Å and all at 5.43 Å (0.1 μB on Pt)", "energy_meV_per_magnetic_atom": 23}, {"order": "spins opposed in all of the Cu–Cu pairs at 2.81 Å and all at 5.43 Å (0.1 μB on Pt)", "energy_meV_per_magnetic_atom": 25}]}, "structure": {"cell": {"a": 5.625, "b": 6.068, "c": 9.005}, "sites": [["Li", "4e", 0, 0.25, 0.6565], ["Cu", "4c", 0.25, 0.25, 0.25], ["Pt", "4a", 0, 0, 0], ["O", "8h", 0, 0.0384, 0.2201], ["O", "8i", 0.2264, 0.25, 0.9788]], "relaxed_in": "r²SCAN+U (U = 3 eV on Cu)", "starting_structure": "a calculated one from the Alexandria database"}, "ground_state": {"method": "r²SCAN+U", "program": "dft", "energy_above_hull_meV_per_atom": 11}, "notes_on_the_results": {"notes": ["By their coarse meshes of k-points, the list's energies can be several meV off.", "The sites' moments are cancelled by an opposed spin that is spread over the other atoms and between them.", "This is the lowest state found from 12 collinear starts. The list's distances and energies, per Cu, are from rougher runs with fewer k-points, on the structure relaxed from parallel spins. With the two compared states relaxed and with the full k-points, this state lies 9.5 meV per Cu below parallel spins. The list leaves out further states, from +27 up.", "The electrons with a U may settle in several states, and this is the lowest that a search found in this cell.", "It is a half-metal, with its gap in the spin of the negative moments.", "The crystal comes out as a metal with its U, which suits insulators: a U favours moments, and an order of charges or orbitals that would open a gap can be missed."]}}